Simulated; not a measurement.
{"formula": "Rb(O2)2", "space_group": "Cmce", "property": "orbital make-up of the electronic states", "method": {"name": "r²SCAN, with Löwdin's projections of the states", "program": "our DFT code", "known_error": "In our tests on 61 crystals, our DFT code and VASP agreed within 0.05 eV on a centre and 1 point on a share nine times in ten, but another choice of orbitals often changes a share by 10 to 60% of itself, and typically moves a centre by 0.1 eV, or by 0.3 for an early metal's d and 0.7 for a metal's p."}, "notes": ["Our DFT code projects the states on free atoms' orbitals, made orthogonal by Löwdin's method, and our own script averages over energy, so counts and shares are approximate.", "A shell's centre is the mean energy of the middle 80% of its filled states, over all its element's atoms, and its marks are the means around their 10% and 90% points. Its count includes its share of the bonds, so a formally empty shell has one too.", "What a shell has below the lowest energy that is counted, as in the 2s bands of N, O and F, is left out, so its count can be short.", "Energies are from the Fermi level, and states are counted down to −12 eV, or −17 for Rb 4p. A shell may have gaps between its marks, so its centre is a mean and needn't be a level. Weight in a distant band can pull a mark far out, and the centre too.", "Densities of states are of both spins, and are converged to about 5%, except beside narrow peaks and in dips. Those at the Fermi level are averaged over about 0.1 eV, so beside a steep edge they take in its tail.", "The empty d shell of Rb isn't projected on, though those of Ca, Sr and Ba are. So the other atoms' figures take in part of that weight, and can read up to about a fifth higher than they would beside one of those three.", "The rest of the states lies in shells that aren't named, such as most elements' outer s, or in no orbital, as between the atoms. Most metals' empty p shells aren't projected on, so their neighbours' counts and shares take in part of that weight.", "These states are calculated without spin–orbit coupling, which would split Rb 4p.", "The remaining notes are on the crystal's structure and ground state.", "r²SCAN can give a metal moments that are too large, or that the real one lacks, and can choose the wrong order."], "caution": "The crystal's structure or ground state is in some doubt; see the notes after the results.", "values": {"filled_shells": {"Rb 4p": {"electrons_per_atom": 6.0, "centre_eV": -10.95, "lower_mark_eV": -11.1, "upper_mark_eV": -10.3}, "O 2p": {"electrons_per_atom": 4.0, "centre_eV": -5.85, "lower_mark_eV": -8.4, "upper_mark_eV": -1.4}}, "states_at_the_fermi_level_per_eV_per_atom": 0.39, "mean_states_per_eV_per_atom_in_ranges_from_the_fermi_level": {"−1.5 to 0 eV": 0.17, "−0.3 to 0 eV": 0.42, "0 to 0.3 eV": 0.45, "0 to 1.5 eV": 0.4}, "shares_at_the_fermi_level_percent": {"O 2p": 98, "the rest": 2}, "states_at_the_fermi_level_per_eV_per_atom_of_its_element": {"O 2p": 0.48}}, "structure": {"cell": {"a": 7.799, "b": 6.169, "c": 7.866}, "sites": [["Rb", "4a", 0, 0, 0], ["O", "16g", 0.1935, 0.1525, 0.3078]], "relaxed_in": "r²SCAN", "starting_structure": "a calculated one from the Alexandria database"}, "ground_state": {"method": "r²SCAN", "program": "our DFT code", "energy_above_hull_meV_per_atom": 0, "magnetic_order": "ferromagnetic", "kind_of_order_is_decided_in_this_method": false}, "notes_on_the_results": {"notes": ["Within 1.5 eV of the Fermi level the density of states, per eV and atom and averaged over about 0.1 eV, is highest (1.10) at +0.60 eV. It stays above half of that from +0.43 to +0.83 eV. Within 1.5 eV of the Fermi level it is lowest (0.000) at the upper end of that range.", "The remaining notes are on the crystal's structure and ground state.", "The crystal's relaxation began in space group P2_1/c with 10 atoms in the primitive cell, and ended within 0.03 Å of the higher symmetry of space group Cmce.", "The magnetic order is undecided, since the lowest states are too close to rank with confidence.", "The crystal's O₂ or O₃ groups have unpaired electrons, which r²SCAN spreads into a band. The superoxides of K, Rb and Cs are really insulators (Kováčik et al., 2012, arXiv:1206.1423), and this crystal may well be one too."]}, "run_times": {"this_property": ["Our DFT code, r²SCAN single point with density of states (10 atoms, 320 k-points, 1,764-point k-mesh for the density of states, spin-polarised): 63 s on 16 vCPUs (AMD EPYC)."]}}